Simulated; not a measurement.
{"formula": "VGe2", "space_group": "P6_222", "property": "electric field gradients and quadrupole couplings", "method": {"name": "r²SCAN", "program": "dft", "known_error": "In our tests on 74 crystals, none a known magnet or with a U, 83 quadrupole couplings lay typically 10% from the measured ones, but small ones can be far off, and in four salts with nearly degenerate d orbitals Fe's Mössbauer splittings were mostly 1.6 to 3 times too large."}, "notes": ["The gradients are for atoms at rest. Vzz is the tensor's principal value of largest size. A coupling is the size of eQVzz/h, for the isotope's tabulated quadrupole moment Q (Stone, IAEA, INDC(NDS)-0833, 2021).", "The gradients are those of the magnetic state, whose order, uneven filling of the orbitals or slight distortion can give a site a gradient or an asymmetry that the structure's symmetry forbids. Where it makes a site's atoms differ, the largest is given. An NQR line leaves out the hyperfine field of that order, which would split it."], "caution": "Some of these results are doubtful; see the notes after them.", "structure": {"cell": {"a": 4.775, "c": 6.582}, "sites": [["V", "3c", 0.5, 0, 0], ["Ge", "6i", 0.1662, 0.3324, 0]], "relaxed_in": "r²SCAN", "starting_structure": "a calculated one from the Materials Project"}, "values": {"sites": {"V": {"Vzz_1e21_V_per_m2": -1.09, "asymmetry": 0.71, "Vzz_axis": "at right angles to c", "isotope": "51V", "quadrupole_coupling_size_MHz": 1.38, "highest_NQR_line_MHz": 0.279}, "Ge": {"Vzz_1e21_V_per_m2": -6.92, "asymmetry": 0.6, "isotope": "73Ge", "quadrupole_coupling_size_MHz": 32.8, "highest_NQR_line_MHz": 5.3}}}, "ground_state": {"method": "r²SCAN", "program": "dft", "energy_above_hull_meV_per_atom": 95, "magnetic_order": "ferromagnetic"}, "notes_on_the_results": {"notes": ["By Löwdin's projections, V's d orbitals hold 4.12 electrons, and dxy + dx²−y² − (dxz + dyz)/2 − dz² is −0.08, with z along the axis of Vzz. These counts move charge from anions to cations, so they compare only between sites with like neighbours, and to about 0.03 electron. A positive imbalance makes Vzz more positive, but uneven p orbitals, which aren't counted, often outweigh it.", "At Ge, a coarser mesh of k-points may change the gradient by up to a quarter, or by 0.04 × 10²¹ V/m² where it is small.", "The remaining notes are on the crystal's structure and ground state.", "Learned potentials relaxed some other structures of this formula and put them higher, and DFT didn't calculate them, so one may still be lower.", "DFT often gives a metal weak moments that the real one lacks, so this one's may not be real."]}, "run_times": {"this_property": ["r²SCAN single point with electric field gradients, 2 runs (9 atoms, spin-polarised): 25 s (1,690 k-points) and 1.8 min (3,757 k-points) on 16 vCPUs (AMD EPYC).", "r²SCAN single point (9 atoms, 864 k-points, spin-polarised): 73 s on 4 vCPUs (AMD EPYC).", "Together these used 41 vCPU-minutes."]}}